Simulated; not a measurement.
{"formula": "SrLa5N6", "space_group": "C2/m", "property": "plasma frequency and Fermi velocity", "method": {"name": "r²SCAN", "program": "The DFT code and BoltzTraP2 26.3.1", "known_error": "In our tests on 28 metals, its plasma frequencies missed the measured ones by 13% in the median and were mostly too high, most of all in the magnets Fe and FeSn, at 1.7 and 2.6 times the measured."}, "notes": ["BoltzTraP2 interpolated the bands from 744 irreducible k-points. The sums over the Fermi surface are at 300 K, without spin–orbit coupling. The plasma frequency is Drude's, unscreened. All electrons are taken to have one mean free path λ, which isn't calculated. Correlations that make electrons heavier are left out."], "structure": {"cell": {"a": 6.501, "b": 11.184, "c": 6.496, "beta": 110.04}, "sites": [["Sr", "2a", 0, 0, 0], ["La", "2d", 0, 0.5, 0.5], ["La", "4g", 0, 0.333, 0], ["La", "4h", 0, 0.1671, 0.5], ["N", "4i", 0.2646, 0, 0.743], ["N", "8j", 0.2393, 0.3249, 0.7437]], "relaxed_in": "r²SCAN", "starting_structure": "a calculated one from the Alexandria database"}, "values": {"plasma_frequency_eV": 2.18, "rms_fermi_velocity_1e5_m_per_s": 2.1, "resistivity_times_mean_free_path_1e-16_ohm_m2": 23.6, "lowest_plasma_frequency_eV": 1.94, "highest_plasma_frequency_eV": 2.43, "resistivity_times_mean_free_path_along_best_axis_1e-16_ohm_m2": 19.6, "resistivity_times_mean_free_path_along_worst_axis_1e-16_ohm_m2": 28.1}, "ground_state": {"method": "r²SCAN", "program": "dft", "energy_above_hull_meV_per_atom": 50, "magnetic_order": "none"}, "notes_on_the_results": {"notes": ["The plasma frequency is 2.43 eV at 10° from [101], 2.14 along b and 1.94 at 10° from [10−1], with a root mean square of 2.18. On their own k-mesh, these sums have 0.76 states per eV and atom at the Fermi level.", "The resistivity times λ is 19.6 × 10⁻¹⁶ Ω m² at 11° from [101], 24.6 along b and 28.1 at 11° from [10−1], with a harmonic mean of 23.6.", "The remaining notes are on the crystal's structure and ground state.", "The ground state's Fermi level lies about 0.3 eV below a gap of about 0.7 eV, with 1 hole between them for every 12 atoms."]}, "run_times": {"this_property": ["r²SCAN single point with band energies, 5 runs (12 atoms, 6×6×6 k-mesh): from 14 s (bands at 100 k-points) to 29 s (bands at 744 k-points) on 16 vCPUs (AMD EPYC), summing to 98 s.", "BoltzTraP2, band interpolation and Boltzmann transport, 3 runs (12 atoms, 7 bands): from 3 s (100 irreducible k-points) to 4 s (744 irreducible k-points) on 4 vCPUs (Intel Xeon), summing to 10 s.", "Together these used 27 vCPU-minutes."]}}